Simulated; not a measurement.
{"formula": "Li2SrTa2O7", "space_group": "I4/mmm", "property": "Seebeck coefficient against doping and temperature", "of": {"carriers": "electrons"}, "method": {"name": "Boltzmann equation at a constant relaxation time, on HSE06's bands with spin–orbit coupling, as our own script fitted them to its levels and r²SCAN's", "program": "The DFT code and BoltzTraP2 26.3.1", "known_error": "In our only tests with gaps over 1 eV in r²SCAN, on three oxides and TiCoSb, whose gaps reach 2.2 eV, it fell short of all 14 measured coefficients, typically by a third. Our checks add no k-points between the lines that a note describes, so a value can occasionally be off by several times what they show, above all where many bands cross near an edge, as in a supercell."}, "notes": ["Each mass is that of one parabolic band with as many electrons and the same conductivity or Seebeck coefficient.", "While one sign of carrier conducts, the coefficient depends on how the relaxation time changes with energy, and not on its length. The second set of values has scattering in proportion to the density of states, which in doped crystals missed measurements by more, nearly always falling short, and sometimes had the wrong sign.", "The highest power factor is sought among the dopings of 10¹⁷ to 10²¹ per cm³ that give the coefficient the carriers' own sign, and leave the Fermi level within 0.5 eV of the gap.", "Doping only moves the Fermi level in the static crystal's bands, which is crude at 10²¹ per cm³. Phonon drag and polarons are left out, and whether the crystal can be so doped or so heated isn't calculated.", "The remaining notes are on the crystal's structure and ground state.", "The gap in r²SCAN is typically 20 to 30% too narrow, by our tests."], "caution": "Some of these results are doubtful; see the notes after them.", "structure": {"cell": {"a": 3.948, "c": 18.17}, "sites": [["Li", "4d", 0, 0.5, 0.25], ["Sr", "2a", 0, 0, 0], ["Ta", "4e", 0, 0, 0.3846], ["O", "2b", 0, 0, 0.5], ["O", "4e", 0, 0, 0.2816], ["O", "8g", 0, 0.5, 0.1047]], "relaxed_in": "r²SCAN", "starting_structure": "a calculated one from the Materials Project"}, "values": {"net_doping_per_cm3": [1e+18, 1e+19, 1e+20, 1e+21], "seebeck_coefficient_microvolt_per_K": {"300 K": [-480, -282, -101, -20], "600 K": [-560, -363, -176, -41], "900 K": [-611, -413, -221, -60]}, "seebeck_coefficient_with_scattering_by_density_of_states_microvolt_per_K": {"300 K": [-466, -268, -73, -17], "600 K": [-525, -327, -134, -34], "900 K": [-571, -373, -182, -50]}, "seebeck_coefficient_by_axis_microvolt_per_K": {"a": {"300 K": [-480, -282, -101, -20], "600 K": [-561, -363, -176, -41], "900 K": [-611, -413, -221, -60]}, "c": {"300 K": [null, null, null, null], "600 K": [null, null, null, null], "900 K": [null, null, null, null]}}, "conductivity_over_relaxation_time_1e18_per_ohm_m_s": {"300 K": [0.063, 0.63, 6.1, 53], "600 K": [0.061, 0.61, 6.0, 53], "900 K": [0.059, 0.59, 5.8, 52]}, "conductivity_over_relaxation_time_by_axis_1e18_per_ohm_m_s": {"a": {"300 K": [0.094, 0.94, 9.2, 79], "600 K": [0.091, 0.91, 8.9, 79], "900 K": [0.088, 0.88, 8.7, 78]}, "c": {"300 K": [null, null, null, null], "600 K": [null, null, null, null], "900 K": [null, null, null, null]}}, "fermi_level_above_the_conduction_band_bottom_eV": {"300 K": [-0.09, -0.02, 0.07, 0.4], "600 K": [-0.22, -0.1, 0.05, 0.4], "900 K": [-0.37, -0.19, 0.01, 0.4]}, "conductivity_mass_in_electron_masses": {"300 K": [0.45, 0.45, 0.46, 0.53], "600 K": [0.46, 0.46, 0.47, 0.54], "900 K": [0.48, 0.48, 0.48, 0.54]}, "seebeck_mass_in_electron_masses": {"300 K": [0.9, 0.88, 0.79, 0.68], "600 K": [0.84, 0.84, 0.84, 0.69], "900 K": [0.83, 0.83, 0.83, 0.69]}, "highest_power_factor_over_relaxation_time_1e10_W_per_m_K2_s": {"300 K": 6.9, "600 K": 20, "900 K": 33}, "doping_at_that_power_factor_per_cm3": {"300 K": 4e+19, "600 K": 2e+20, "900 K": 3e+20}, "seebeck_coefficient_at_that_power_factor_microvolt_per_K": {"300 K": -158, "600 K": -130, "900 K": -148}, "gap_of_these_bands_eV": 3.68}, "ground_state": {"method": "r²SCAN", "program": "dft", "energy_above_hull_meV_per_atom": 0, "magnetic_order": "none"}, "notes_on_the_results": {"notes": ["The bands are r²SCAN's, corrected by a fit to HSE06's own levels at 54 k-points. Near the edges the fit misses a point that is left out of it by about 2 meV, on average.", "The bands have a gap of 3.68 eV, against a gap of 2.70 eV in r²SCAN with spin–orbit coupling.", "Within 0.3 eV of their bottom, the conduction bands have minima at Γ (one valley) and at the zone-boundary point k = (0, 0, 1) (one valley, 0.13 eV higher). Here k is in the reciprocal axes of the conventional cell. Valleys with a barrier of under 15 meV between them count as one. Where two bands cross, the interpolation can make the crossing look like a valley.", "The sums count the calculated bands' states within 1.2 eV of the band edges, with BoltzTraP2's limit on the Fermi function's argument (fd._FD_XMAX) set to 60. For the second set, our script finds the mean squared velocity at each energy in bins of 0.005 meV, on up to eight randomly shifted k-meshes.", "BoltzTraP2 interpolated the bands from 585 k-points that symmetry leaves distinct, and misses further points near the edges by about 1 meV. The crystal's lattice planes lie up to 9.1 Å apart, so each k-point near a band edge was put on a line of 16 across the zone, at right angles to those planes. As a check, the sums were repeated with lines of half as many, and with a Fourier series that is smoother from one line to the next, each time with other random shifts. That changes the given tables of Seebeck coefficients and conductivities by 1% or less, with a coefficient's size taken as at least 86 μV/K and at most 500. The values along an axis are null wherever it conducts under 2% as well as the best, since the fit's errors of a few meV can exceed the bands' own dispersion along it.", "The values without an axis are for grains of all orientations side by side. It can conduct under 5% as well along c as it does at best, so the coefficient there is of little use."]}, "run_times": {"this_property": ["r²SCAN+SOC single point with band energies, 3 runs (12 atoms, 64 k-points): from 11 s (bands at 41 k-points) to 24 s (bands at 145 k-points) on 16 vCPUs (Intel Xeon), summing to 54 s.", "r²SCAN+SOC single point with band energies, 2 runs (12 atoms, 64 k-points): 14 s (bands at 6 k-points) and 15 s (bands at 4 k-points) on 4 vCPUs (Intel Xeon).", "Gaussian-process model of a hybrid's correction to the bands, 3 runs: 1 to 2 s each on 4 vCPUs (AMD EPYC), summing to 5 s.", "HSE06+SOC single point with band energies, 2 runs (12 atoms, 25 k-points, light settings): 37 s (bands at 28 k-points) and 51 s (bands at 20 k-points) on 16 vCPUs.", "r²SCAN+SOC single point with band energies, 3 runs (12 atoms, 64 k-points): from 14 s (bands at 137 k-points) to 17 s (bands at 138 k-points) on 16 vCPUs (Intel Xeon), summing to 46 s.", "BoltzTraP2, band interpolation and Boltzmann transport, 3 runs (12 atoms, 9 bands): from 21 s (323 irreducible k-points) to 26 s (585 irreducible k-points) on 4 vCPUs (AMD EPYC), summing to 72 s.", "BoltzTraP2, band interpolation and search for valleys (12 atoms, 9 bands, 179 irreducible k-points): 4 s on 4 vCPUs (AMD EPYC).", "Together these used 57 vCPU-minutes."]}}